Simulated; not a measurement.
{"formula": "Y3TaO7", "space_group": "C222_1", "property": "point defect", "of": {"defect": "interstitial H"}, "method": {"name": "r²SCAN supercell at one k-point, searched from several starting structures in PBEsol, corrected for its size, and set against HSE06's band edges", "program": "VASP 6.6.1, with our DFT code for the band edges and the permittivity, and pydefect 0.10.1 for the correction", "known_error": "Hydrogen's levels were 0.07 eV from measured ones on average in eight semiconductors, though in wide gaps it came out deep where a shallow state is also seen; formation energies were 0.5 eV off for Schottky and Frenkel pairs, nearly all in halides, and a like calculation of neutral oxygen vacancies was 0.8 eV off."}, "notes": ["Charges from +1 to −1 were calculated, in a supercell of 66 atoms whose images lie 9.8 Å apart. There, at one mean-value k-point, away from Γ, VASP relaxed eleven defect structures with PBEsol, and then, with r²SCAN, the best at each charge that the defect held. A relaxation stops, often at its first step in the second functional, once it is predicted to gain under 4 meV more in the first or 8 meV in the second, and that gain is counted. One that runs out of steps may have up to 50 meV left. The size correction (after Kumagai and Oba) uses a static permittivity of 22 to 24 by axis.", "Only its likeliest places were calculated, so a lower one may have been missed. Only the nearest neighbours are listed, so longer bonds may be left out. In such a compound of Ta, HSE06's gap may be too wide as well as too narrow, and the levels' depths err with it. The edges' error also passes into the formation energies of charged states, and of those with a shallow or localised carrier.", "The remaining notes are on the crystal's structure and ground state.", "In a wide-gap oxide of Ti, V, Nb, Ta, Mo or W, the gap in r²SCAN is typically 0 to 15% below the measured edge of absorption, by our tests."], "caution": "Some of these results are doubtful; see the notes after them.", "structure": {"cell": {"a": 7.505, "b": 10.491, "c": 7.432}, "sites": [["Y", "4a", -0.0324, 0, 0], ["Y", "8c", 0.2328, 0.2675, 0.2579], ["Ta", "4a", 0.4982, 0, 0], ["O", "4b", 0, 0.1396, 0.25], ["O", "4b", 0, 0.433, 0.25], ["O", "4b", 0, 0.8712, 0.25], ["O", "8c", 0.1804, 0.3717, 0.5425], ["O", "8c", 0.2046, 0.3772, 0.9755]], "relaxed_in": "r²SCAN", "starting_structure": "a measured one from the Crystallography Open Database"}, "values": {"host_band_gap_eV": 5.15, "stable_charges": [1, -1], "transition_levels": [{"charges": "+1/-1", "above_valence_band_eV": 3.2, "below_conduction_band_eV": 1.95}], "formation_energy_with_fermi_level_at_valence_band_top_eV": {"+1": -1.81, "-1": 4.59}, "formation_energy_with_fermi_level_in_mid_gap_eV": 0.77, "growth_for_these_energies": {"favours_the_defect": "most", "chemical_potentials_from_elements_at_0_K_eV": {"H": -0.71}, "in_equilibrium_with": ["H₂ gas at 1000 K and 1 bar"]}}, "ground_state": {"method": "r²SCAN", "program": "our DFT code", "energy_above_hull_meV_per_atom": 0, "magnetic_order": "none"}, "notes_on_the_results": {"notes": ["Aligned by the mean electrostatic potential, HSE06's valence-band top lies 0.73 eV below r²SCAN's, and its conduction-band bottom 0.34 eV above r²SCAN's, whose gap is 4.08 eV with the supercell's settings. These values leave out spin–orbit coupling, which narrows the ground state's gap by 0.07 eV. Unless it is said below, a deep level stays put while those edges move, so its depth changes by that edge's shift.", "The level (+1/−1) takes more than one electron at once (negative U), and there the charge 0 lies 0.92 eV higher with its electron self-trapped (and its self-interaction taken out).", "At a charge of +1, it has 1 O at 0.99 Å. At a charge of −1, it has 2 Ta at 1.97 Å, 5 O at 2.16 to 2.34 Å and 1 Y at 2.59 Å.", "These further numbers aren't settled. The distortion that traps the electron costs 1.27 eV, so that its light would peak at 2.85 eV.", "With the Fermi level at the valence-band top, the formation energy is 2.31 eV at a charge of 0. By these runs that charge is never stable.", "H₂ is taken as no richer than at 1000 K and 1 bar, and all else is at 0 K. Steam and hydrogen's other gaseous compounds are counted only as solids at 0 K, so in a crystal that hydrogen reduces easily the true formation energy is higher. With the Fermi level less than 1.81 eV above the valence-band top, or less than 0.55 eV below the conduction-band bottom, its energy is below zero, so it would form until it had pushed the Fermi level back.", "Another form of this crystal is 1 meV per atom lower, so this one may be unstable to a distortion that this supercell can't hold."]}, "run_times": {"this_property": ["Our DFT code, r²SCAN single point (22 atoms, 36 k-points): 15 s on 4 vCPUs (AMD EPYC).", "Our DFT code, HSE06 single point with band energies (22 atoms, 3×3×3 k-mesh, bands at 4 k-points): 82 s on 16 vCPUs (AMD EPYC).", "Our DFT code, r²SCAN single point with band energies (22 atoms, 64 k-points, bands at 4 k-points): 20 s on 4 vCPUs (AMD EPYC).", "Our DFT code, r²SCAN DFPT Γ-point phonons, permittivity and Born charges with their ground state (22 atoms, 36 k-points, further k-points of its own for the field's response): 81 s on 16 vCPUs (AMD EPYC).", "pydefect, finite-size charge corrections, 19 runs: 2 to 4 s each on 4 vCPUs (AMD EPYC), summing to 51 s.", "Its runs, timed or not, include those on the perfect crystal, and any on an element, but not those behind its hull of competing phases."]}}